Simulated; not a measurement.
{"formula": "RbBeTiS3", "space_group": "Cmcm", "property": "band gap", "method": {"name": "HSE06, without phonons or spin–orbit coupling", "program": "dft", "known_error": "In our tests on 44 magnetic insulators of 3d metals, HSE06 missed the measured gap, mostly an edge of absorption, by 0.7 eV on average, and was usually too wide."}, "notes": ["HSE06 can hold up moments and open a false gap in a compound that is really a metal, as many with one d electron or a mixed valence are.", "Coordinates of k are in the reciprocal axes of the conventional cell.", "The remaining notes are on the crystal's structure and ground state.", "r²SCAN can give a metal moments that are too large, or that the real one lacks, and can choose the wrong order."], "caution": "The crystal's structure or ground state is in some doubt; see the notes after the results.", "values": {"band_gap_eV": 1.59, "gap_type": "direct", "valence_top_at": "Γ", "conduction_bottom_at": "Γ", "least_direct_gap_eV": 1.59, "sizes_of_the_largest_moments_within_atomic_spheres_μB": {"Ti": 0.82}}, "structure": {"cell": {"a": 3.596, "b": 14.678, "c": 9.668}, "sites": [["Rb", "4c", 0, 0.2609, 0.25], ["Be", "4c", 0, 0.5356, 0.25], ["Ti", "4a", 0, 0, 0], ["S", "4c", 0, 0.9505, 0.25], ["S", "8f", 0, 0.3901, 0.5653]], "relaxed_in": "r²SCAN", "starting_structure": "a calculated one from the Open Quantum Materials Database"}, "ground_state": {"method": "r²SCAN", "program": "dft", "energy_above_hull_meV_per_atom": 34, "band_gap_eV": 0.0, "magnetic_order": "ferromagnetic", "kind_of_order_is_decided_in_this_method": false}, "notes_on_the_results": {"notes": ["Both edges belong to the majority spin.", "The valence bands are as high at a point near k = (0, 0, 0.17), to within 0.01 eV.", "The structure was relaxed as a metal's, since r²SCAN leaves it no gap.", "The remaining notes are on the crystal's structure and ground state.", "The magnetic order is undecided, since the lowest states are too close to rank with confidence.", "A distortion to a lower symmetry strains the crystal by up to 0.2% and shifts atoms by up to 0.04 Å, which is averaged out in the structure that is given.", "The ground state's bands, in r²SCAN, touch or overlap only slightly, and that functional can close a real gap."]}, "run_times": {"this_property": ["HSE06 single point with band energies, 2 runs (12 atoms, 81 k-points, spin-polarised): 61 s (bands at 12 k-points) and 1.8 min (bands at 7 k-points) on 16 vCPUs."]}}